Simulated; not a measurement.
{"formula": "Ce2Fe12Co5", "space_group": "R-3m", "property": "magnetocrystalline anisotropy and orbital moments", "method": {"name": "r²SCAN with spin–orbit coupling, in the projected form, by second variation, summed by tetrahedra, without the spins' canting", "program": "dft", "known_error": "On 20 ferromagnetic metals in our tests, given their measured structures and orders, it had the measured easy direction for 16 and the anisotropy constant within a factor of two for 10, but another order can reverse its sign. r²SCAN has no unique form for spins that can tilt. On 60 random magnets with small cells, in the DFT code but with smearing, older PAW data and coarser k-meshes, the spin–orbit part in its multicollinear form, which we trust less, differed from the projected form's by a median of 21%, and had the other sign for 6."}, "notes": ["The anisotropy is for 0 K, and includes the dipolar energy. We haven't tested the orbital moments against measurements.", "The remaining notes are on the crystal's structure and ground state.", "r²SCAN leaves the 4f electron of trivalent Ce at the Fermi level, which can make an insulator a metal. A partly filled 4f shell has several states in r²SCAN, and a calculation can end in one that is up to 0.1 eV per atom above the lowest. r²SCAN puts the magnetic metals Cr, Fe and Co too low in energy beside many of their compounds, so one that has been made can seem unstable, most of all where that element is among its competing phases.", "r²SCAN can give a metal moments that are too large, or that the real one lacks, and can choose the wrong order."], "values": {"anisotropy_constant_MJ_per_m3": -0.5, "anisotropy_energy_meV_per_magnetic_atom": -0.043, "easy_plane_at_right_angles_to": "c", "direction_is_clear_of_the_k_point_error": true, "field_that_turns_it_out_of_the_plane_T": 0.74, "spin_magnetisation_T": 1.7, "orbital_moments_μB": {"spins along c": {"Ce": -0.29, "Fe1": 0.045, "Fe2": 0.049, "Co1": 0.127, "Co2": 0.079}, "spins along a": {"Ce": -0.333, "Fe1": 0.054, "Fe2": 0.05, "Co1": 0.105, "Co2": 0.082}}}, "structure": {"cell": {"a": 8.492, "c": 12.457}, "sites": [["Ce", "6c", 0, 0, 0.3478], ["Fe", "18f", 0.293, 0, 0], ["Fe", "18h", 0.1622, 0.8378, 0.1741], ["Co", "6c", 0, 0, 0.0922], ["Co", "9d", 0.5, 0, 0.5]], "relaxed_in": "r²SCAN", "starting_structure": "a calculated one from the Materials Project"}, "ground_state": {"method": "r²SCAN", "program": "dft", "energy_above_hull_meV_per_atom": 125, "magnetic_order": "ferrimagnetic"}, "notes_on_the_results": {"notes": ["In the calculated order, spins are parallel out to 2.74 Å, and opposed in all of the Ce–Fe1 pairs at 3.02 Å and in all of the Ce–Fe2 pairs at 3.10 Å. An element's sites are numbered as they come in the structure. The real crystal's pattern can be another.", "Spin–orbit coupling is added to the collinear state by second variation. In r²SCAN the spin moments within atomic spheres are Ce −1.05, Fe1 2.85, Fe2 2.83, Co1 2.01, Co2 1.80 μB. The magnetic atoms are taken to be those of Ce, Fe1, Fe2, Co1 and Co2.", "The spins lie in the plane at right angles to c. Along c they cost 0.043 meV per magnetic atom more, so K = −0.50 MJ/m³, to within about 0.09 from the k-points and how they are summed.", "In meV per magnetic atom, the energy along a less that along c is made of −0.074 from spin–orbit coupling in second variation with smearing, +0.016 from removing the smearing and +0.015 from the dipolar fields between the atoms (without a sample's shape). Half the change in each element's spin–orbit energy is Ce −0.029, Fe −0.080, Co +0.036. That splits what two elements cause together equally between them, and would add up to the first part if second order were exact.", "Orbital moments are means over a site's atoms, projected on orthogonalised (Löwdin) atomic orbitals, in second variation, and positive where parallel to the atom's spin.", "As a magnet it has no easy axis, and so no magnetic hardness.", "The dipolar part is summed over the spin density of the run without spin–orbit coupling. It leaves out each atom's field on itself, taking an atom to be all the points that lie nearest to it. With touching spheres as the atoms, it would be +0.016 meV per magnetic atom, in place of +0.015.", "In its projected form, r²SCAN sees the spin density only along the direction that is being tested, so a tilt of the spins away from that direction has no exchange field. Symmetry lets the spins cant when they lie along some of these directions. The projected form leaves out the energy of that canting, which can exceed the whole anisotropy, and reverse its sign.", "The finest k-mesh has 4,725 points. The directions' energies are summed on it by tetrahedra, which have no smearing but converge more slowly with the k-mesh. The density, the spin and orbital moments and the elements' shares have a Gaussian smearing of 0.1 eV. The PAW data and the cutoff, of 561 eV, are the defaults of the DFT code."]}, "run_times": {"this_property": ["r²SCAN single point (19 atoms, 175 k-points, spin-polarised): 34 s on 8 vCPUs (Intel Xeon).", "NumPy and SciPy, dipolar sum over the spin density: 21 s on 8 vCPUs (Intel Xeon).", "r²SCAN single point with force-theorem magnetic anisotropy, continued from the converged state, 2 runs (19 atoms, 175 k-points, spin-polarised): 7.7 min (1,400-point k-mesh for the non-self-consistent bands) and 16 min (4,725-point k-mesh for the non-self-consistent bands) on 8 vCPUs (Intel Xeon).", "Together these used 3.3 vCPU-hours."]}}